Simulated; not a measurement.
{"formula": "SrLa3Cr4O12", "space_group": "Cm", "property": "surface energy and work function", "of": {"face": "(0 0 1)", "terminations": ["SrLaO2, with O at 1.73 Å beneath it as cut", "O, with Cr2O2 at 0.24 Å, O at 0.48 Å and La2O2 at 2.16 Å beneath it as cut"]}, "method": {"name": "r²SCAN on a slab", "program": "dft", "known_error": "In our r²SCAN tests on four faces of Fe and Ni, work functions were 0.25 to 1.0 eV too low, and Fe's mean surface energy matched measurement; other magnets' are untested."}, "notes": ["The slab was started in the crystal's magnetic order, and no other was tried at the face.", "The surface stress is rough: in our test on one face of a metal, it went from 0.8 to 1.9 N/m with the mesh and the thickness.", "The moments are sizes, for each element's outermost atoms, however deep those lie. Each is within a sphere whose radius is about 0.4 of its atom's shortest bond, so a change in that bond at the face changes the value by that alone.", "The cut breaks 13.5 La–O (2.44 to 2.94 Å), 10.1 Sr–O (2.60 to 2.78 Å) and 6.7 Cr–O (1.94 Å) bonds per nm², for the two new faces together.", "The slab's two sides differ, so its energy and stress are their means, and any pair of numbers is in the order of the terminations.", "The slab's atoms weren't shaken in DFT, so any distortion that orders the orbitals at the face may have been missed. In our tests with a U on six faces whose ions have a choice of orbitals, shaking lowered two surface energies, by 12 and 23%.", "The slab is bare and stoichiometric. A learned potential (PET-OMat) chose its cut and starting positions, from which r²SCAN relaxed it, with its middle held. A reconstruction may have been missed, and no other thickness was tried.", "The remaining notes are on the crystal's structure and ground state.", "Without a U, r²SCAN can turn an insulating oxide or halide with moments into a metal.", "r²SCAN can give a metal moments that are too large, or that the real one lacks, and can choose the wrong order."], "caution": "Some of these results are doubtful; see the notes after them.", "values": {"mean_surface_energy_J_per_m2": 1.41, "work_function_eV": [2.35, 4.82], "mean_tensile_surface_stress_averaged_over_directions_N_per_m": 1.9, "outer_atoms_move_out_from_slab_middle_A": [{"Sr": -0.14, "O": 0.09, "La": -0.17}, {"O": -0.03}], "moment_within_spheres_of_topmost_atoms_μB": [{"Cr": 2.26}, {"Cr": 1.98}], "their_moment_within_spheres_in_the_crystal_μB": [{"Cr": 2.14}, {"Cr": 2.16}]}, "structure": {"cell": {"a": 7.776, "b": 7.648, "c": 7.764, "beta": 90.49}, "sites": [["Sr", "2a", 0, 0, 0], ["La", "2a", 0.0001, 0, 0.5049], ["La", "2a", 0.4977, 0, 0.0048], ["La", "2a", 0.5055, 0, 0.5015], ["Cr", "4b", 0.2515, 0.2501, 0.2507], ["Cr", "4b", 0.2513, 0.2501, 0.7534], ["O", "2a", 0.2282, 0, 0.2901], ["O", "2a", 0.2831, 0, 0.7193], ["O", "2a", 0.7152, 0, 0.7805], ["O", "2a", 0.7717, 0, 0.2244], ["O", "4b", 0.0011, 0.279, 0.2551], ["O", "4b", 0.0015, 0.2208, 0.7446], ["O", "4b", 0.2516, 0.2841, 0.5022], ["O", "4b", 0.2556, 0.2178, 0.0017]], "relaxed_in": "r²SCAN", "starting_structure": "a calculated one from the Materials Project", "slab": {"atoms": 80, "thickness_A": 15.5, "surface_cell": {"a": 7.65, "b": 7.78, "gamma": 90.0}}}, "ground_state": {"method": "r²SCAN", "program": "dft", "energy_above_hull_meV_per_atom": 0, "magnetic_order": "antiferromagnetic"}, "notes_on_the_results": {"notes": ["In r²SCAN+U (U = 1 eV on Cr) the crystal is a metal. Here it's relaxed and cut without the U, which our slabs keep only for closed shells, or for magnets with a clear gap. The slab's d or f electrons may still have settled in other orbitals than the crystal's, which isn't checked directly.", "Another cut of this face gives 1.39 J/m², as the mean of its two sides.", "The remaining notes are on the crystal's structure and ground state.", "The crystal's relaxation began in space group P1 with 20 atoms in the primitive cell, and ended within 0.03 Å of the higher symmetry of space group Cm.", "The ground state's Fermi level lies about 0.3 eV below a gap of about 1.7 eV, with 2 holes between them for every 40 atoms. A functional without exact exchange, or a high symmetry, can spread out a carrier that the real crystal traps."]}, "run_times": {"this_property": ["The learned potential PET-OMat, first guess at the structure, which DFT may not use (40 atoms): 17 s on 4 vCPUs (Intel Xeon).", "The learned potential PET-OMat, screening and relaxations of candidate slabs, 6 runs: from 11 s (at most 96 atoms) to 8.3 min (at most 163 atoms, 7 faces) on 16 vCPUs, summing to 23 min.", "r²SCAN relaxation in a fixed cell, 4 runs (80 atoms, spin-polarised, cell with vacuum): from 7.7 min (25 k-points, 8 steps) to 26 min (20 k-points, 9 steps) on 16 vCPUs, summing to 57 min.", "r²SCAN relaxation in a fixed cell, 2 runs (120 atoms, 16 k-points, spin-polarised, cell with vacuum): 25 min (12 steps) and 35 min (23 steps) on 32 vCPUs (Intel Xeon).", "r²SCAN single point, 9 runs (spin-polarised): from 2.3 min (40 atoms, 375 k-points) to 25 min (120 atoms, 25 k-points, cell with vacuum) on 16 vCPUs, summing to 75 min.", "r²SCAN single point with band energies (120 atoms, 25 k-points, bands at 14 k-points, spin-polarised, cell with vacuum): 15 min on 16 vCPUs (AMD EPYC).", "Together these used 77 vCPU-hours.", "These runs were for 6 cuts of its faces together."]}}